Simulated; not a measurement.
{"formula": "TmN", "space_group": "Fm-3m", "property": "surface energy and band edges", "of": {"face": "(1 1 0)", "termination": "TmN, with TmN at 1.69 Å beneath it as cut"}, "method": {"name": "r²SCAN on a slab, with HSE06 for the band edges that are marked so", "program": "our DFT code", "known_error": "In our tests on ten faces, ionisation energies were on average 0.4 eV off in HSE06 and 0.8 in r²SCAN, and up to 1.1 and 1.7 too low (MgO), and seven faces' affinities 0.3 and 0.4 eV off on average, and up to 0.9 and 1.2; the surface energy is untested."}, "notes": ["The band edges are the crystal's own, and leave out the face's states in the gap.", "The cut breaks 24.7 Tm–N (2.39 Å) bonds per nm², for the two new faces together.", "The band edges leave out the 4f levels of Tm, which may really lie in the gap and set the ionisation energy or the affinity.", "The slab is bare and stoichiometric. A learned potential (PET-OMat) chose its cut and starting positions, from which r²SCAN relaxed it, with its middle held. A reconstruction may have been missed.", "The remaining notes are on the crystal's structure and ground state.", "Tm is calculated as trivalent, with its 4f electrons held in the core, so their moment and levels are left out. Its PAW file is pslibrary's, regenerated with an added f projector that was set by agreement with VASP.", "Tm's empty 4f level may really lie below the conduction band, and narrow the gap."], "values": {"surface_energy_J_per_m2": 2.68, "ionisation_energy_eV": 3.33, "electron_affinity_eV": 2.82, "ionisation_energy_hse06_eV": 3.65, "electron_affinity_hse06_eV": 2.65, "gap_at_face_eV": 0.18, "filled_surface_states_above_valence_top_eV": 0.33, "tensile_surface_stress_averaged_over_directions_N_per_m": 1.0, "outer_atoms_move_out_from_slab_middle_A": {"Tm": -0.1, "N": -0.16}}, "structure": {"cell": {"a": 4.783}, "sites": [["Tm", "4a", 0, 0, 0], ["N", "4b", 0.5, 0.5, 0.5]], "relaxed_in": "r²SCAN", "starting_structure": "a measured one from the Crystallography Open Database", "slab": {"atoms": 24, "thickness_A": 20.3, "surface_cell": {"a": 3.38, "b": 4.78, "gamma": 90.0}}}, "ground_state": {"method": "r²SCAN", "program": "our DFT code", "energy_above_hull_meV_per_atom": 0, "magnetic_order_without_4f_moments": "none"}, "notes_on_the_results": {"notes": ["Another cut of this face gives 1.96 J/m².", "The remaining notes are on the crystal's structure and ground state.", "At its size, the gap in r²SCAN is typically 20 to 40% too narrow, by our tests, and can be under half the real one."]}, "run_times": {"this_property": ["The learned potential PET-OMat, first guess at the structure, which DFT may not use (2 atoms): 10 s on 4 vCPUs (AMD EPYC).", "The learned potential PET-OMat, screening and relaxations of candidate slabs, 3 runs (at most 128 atoms): from 21 s (1 face) to 25 s (7 faces) on 16 vCPUs, summing to 70 s.", "Our DFT code, r²SCAN relaxation in a fixed cell (14 atoms, 49 k-points, cell with vacuum, 4 steps): 13 s on 4 vCPUs (AMD EPYC).", "Our DFT code, r²SCAN relaxation in a fixed cell, 7 runs (cell with vacuum): from 11 s (18 atoms, 35 k-points, 5 steps) to 25 s (48 atoms, 20 k-points, 4 steps) on 16 vCPUs (AMD EPYC), summing to 2.2 min.", "Our DFT code, r²SCAN single point, 12 runs: from 7 s (2 atoms, 1,215 k-points) to 34 s (36 atoms, 12 k-points, cell with vacuum) on 4 vCPUs (AMD EPYC), summing to 3.3 min.", "Our DFT code, r²SCAN single point, 4 runs (cell with vacuum): from 14 s (30 atoms, 36 k-points) to 24 s (48 atoms, 30 k-points) on 16 vCPUs (AMD EPYC), summing to 79 s.", "Our DFT code, r²SCAN single point with band energies, 4 runs (cell with vacuum): from 11 s (20 atoms, 81 k-points, bands at 28 k-points) to 45 s (48 atoms, 30 k-points, bands at 22 k-points) on 16 vCPUs (AMD EPYC), summing to 1.9 min.", "Our DFT code, r²SCAN single point with band energies, 2 runs (2 atoms, bands at 1 k-point): 4 s (9×9×9 k-mesh) and 5 s (8×8×8 k-mesh) on 4 vCPUs (AMD EPYC).", "Our DFT code, HSE06 single point, 5 runs: from 5 s (2 atoms, 8×8×8 k-mesh) to 15 min (36 atoms, 12 k-points, cell with vacuum) on 16 vCPUs, summing to 23 min.", "Together these used 8.2 vCPU-hours.", "These runs were for 4 cuts of its faces together."]}}